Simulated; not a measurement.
{"formula": "CaZrV2O8", "space_group": "I-4m2", "property": "elastic stiffness", "method": {"name": "r²SCAN, from the stresses under strains of about 1% with the atoms relaxed, at 0 K", "program": "dft", "known_error": "In our tests of r²SCAN on semiconductors and insulators without moments, the bulk modulus was typically 6% from the measured one (167 crystals), and the shear modulus 4%, mostly too high (57)."}, "notes": ["The constants are the independent ones, in Voigt's notation, with x along a and y in the plane of a and b.", "The first three moduli are a polycrystal's, as Hill's means of Reuss's and Voigt's bounds, and they give the sound speeds and the Debye temperature. The hydrostatic bulk modulus is a single crystal's, in the limit of zero pressure. The minimum conductivity is Cahill's estimate of what vibrations alone would carry in the same solid fully disordered, at high temperature, and isn't the crystal's.", "An elastically stable crystal can still have unstable vibrations.", "The remaining notes are on the crystal's structure and ground state.", "In our tests on thirteen oxides of pentavalent V, the gap in r²SCAN was from 13% narrower than the measured one to 30% wider, and more often wider."], "caution": "Some of these results are doubtful; see the notes after them.", "structure": {"cell": {"a": 7.011, "c": 6.143}, "sites": [["Ca", "2a", 0, 0, 0], ["Zr", "2c", 0, 0.5, 0.25], ["V", "2b", 0, 0, 0.5], ["V", "2d", 0, 0.5, 0.75], ["O", "8i", 0.1964, 0, 0.6649], ["O", "8i", 0.3219, 0, 0.0612]], "relaxed_in": "r²SCAN", "starting_structure": "a calculated one from the Materials Project"}, "values": {"bulk_modulus_GPa": 147, "shear_modulus_GPa": 56.6, "young_modulus_GPa": 151, "poisson_ratio": 0.33, "elastically_stable": true, "elastic_constants_GPa": {"C11": 261, "C12": 54.6, "C13": 91.4, "C33": 350, "C44": 48.3, "C66": 22.1}, "density_g_per_cm3": 3.97, "hydrostatic_bulk_modulus_GPa": 144, "bulk_modulus_bounds_GPa": [144, 150], "shear_modulus_bounds_GPa": [47.2, 66.1], "universal_anisotropy_index": 2.0, "bulk_over_shear_modulus": 2.6, "young_moduli_along_x_y_z_GPa": [233, 233, 297], "linear_compressibilities_along_x_y_z_per_TPa": [2.76, 2.76, 1.42], "longitudinal_sound_speed_km_per_s": 7.48, "transverse_sound_speed_km_per_s": 3.78, "mean_sound_speed_km_per_s": 4.23, "debye_temperature_K": 542, "minimum_lattice_thermal_conductivity_W_per_m_K": 1.5}, "ground_state": {"method": "r²SCAN", "program": "dft", "energy_above_hull_meV_per_atom": 0, "magnetic_order": "none"}, "notes_on_the_results": {"notes": ["The crystal is so anisotropic that its polycrystal's shear modulus, and what follows from that, is only a rough guide."]}, "run_times": {"this_property": ["r²SCAN relaxation in a fixed cell for the elastic constants, 4 runs (12 atoms, 5×5×5 k-mesh): from 19 s (4 steps) to 59 s (5 steps) on 4 vCPUs, summing to 2.6 min."]}}